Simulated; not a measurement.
{"formula": "BaNiPdAs2", "space_group": "I-4m2", "property": "relaxed structure and formation energy", "method": {"name": "r²SCAN", "program": "dft", "known_error": "On compounds other than oxides and halides in our tests, it missed measured formation enthalpies by 0.06 eV per atom and volumes by 1.6% on average. Its competing phases and elements may have used any of our builds. Put on one zero, their energies agreed within 0.13 meV per atom in nine of ten, but about one magnetic run in fifty ended in another state."}, "notes": ["A learned potential took the relaxation's first steps, and DFT finished it. No distortion of lower symmetry was looked for, except any that an order of spins or orbitals brings, so the crystal may be unstable against one.", "The hull is built from a list of measured and predicted phases of these elements, in the same method. Most of those were relaxed by a learned potential and then loosely by DFT, which in a few left the potential's cell as it was.", "In our tests the cohesive energies of 22 transition metals missed by 0.4 eV per atom on average, and a compound carries its elements' errors in proportion.", "The states at the Fermi level are averaged over about 0.1 eV.", "Our list of phases has no other structure of this formula, so none was compared."], "structure": {"cell": {"a": 4.264, "c": 11.798}, "sites": [["Ba", "2a", 0, 0, 0], ["Ni", "2c", 0, 0.5, 0.25], ["Pd", "2d", 0, 0.5, 0.75], ["As", "4e", 0, 0, 0.3498]], "relaxed_in": "r²SCAN", "before_relaxation": {"source": "a calculated one from the Alexandria database", "space_group": "I-4m2", "cell": {"a": 4.335, "c": 11.552}, "sites": [["Ba", "2a", 0, 0, 0], ["Ni", "2c", 0, 0.5, 0.25], ["Pd", "2d", 0, 0.5, 0.75], ["As", "4e", 0, 0, 0.3528]]}}, "values": {"formation_energy_eV_per_atom": -0.744, "energy_above_hull_meV_per_atom": 57, "cohesive_energy_eV_per_atom": 4.05, "band_gap_eV": 0.0, "states_at_fermi_level_per_eV_per_atom": 0.69, "unenhanced_sommerfeld_coefficient_mJ_per_K2_per_mol_of_atoms": 1.62, "density_g_per_cm3": 7.0, "volume_Å3_per_atom": 21.45, "magnetic_order": "none", "dimensions_of_bonding": 3, "is_polar": false, "nearest_neighbours_Å": {"Ni–As": 2.44, "Pd–As": 2.44, "Ba–As": 3.5}, "neighbours": {"Ba": "8 As at 3.50 Å [BaAs₈ cube; 2 more As at 4.13 Å]", "Ni": "4 As at 2.44 Å and 4 Pd at 3.02 Å [NiAs₄ tetrahedron, angles 104 to 122°]", "Pd": "4 As at 2.44 Å and 4 Ni at 3.02 Å [PdAs₄ tetrahedron, angles 104 to 122°]", "As": "2 Ni at 2.44 Å, 2 Pd at 2.44 Å and 4 Ba at 3.50 Å"}, "shortest_distances_of_other_pairs_Å": {"Ba–Ni": 3.64, "Ba–Pd": 3.64}, "lowest_mixture_of_other_formulas": [{"formula": "BaNi9As5", "space_group": "P6_3/mmc", "share_of_atoms": 0.333, "formation_energy_eV_per_atom": -0.484, "structure_is_from": "the Materials Project"}, {"formula": "Ba3Pd2As4", "space_group": "C2/m", "share_of_atoms": 0.3, "formation_energy_eV_per_atom": -1.069, "structure_is_from": "Alexandria"}, {"formula": "BaPd2As2", "space_group": "I4/mmm", "share_of_atoms": 0.278, "formation_energy_eV_per_atom": -0.852, "structure_is_from": "the Materials Project"}, {"formula": "BaPdAs2", "space_group": "Cmcm", "share_of_atoms": 0.089, "formation_energy_eV_per_atom": -0.924, "structure_is_from": "the Materials Project"}], "energy_above_that_mixture_meV_per_atom": 57}, "notes_on_the_results": {"notes": ["Through its 8 As, Ba shares faces with 4 Ba, edges with 4 Ba, 4 Ni and 4 Pd, and corners with 8 Ni and 8 Pd. Through its 4 As, Ni shares edges with 4 Ba and 4 Pd, and corners with 8 Ba and 4 Ni (Ni–As–Ni 122°). Through its 4 As, Pd shares edges with 4 Ba and 4 Ni, and corners with 8 Ba and 4 Pd (Pd–As–Pd 122°).", "The formation energy is relative to bcc Ba, ferromagnetic fcc Ni, fcc Pd (ferromagnetic in r²SCAN, unlike the real metal; the moments lower that metal by about 10 meV per Pd atom) and black As (not its usual form).", "No lower state came from starting with parallel or opposed spins."]}, "run_times": {"relaxation_and_ground_state": ["The learned potential PET-OMat, first guess at the structure, which DFT may not use (5 atoms): 7 s on 4 vCPUs (Intel Xeon).", "r²SCAN single point, 8 runs: from 9 s (5 atoms, 288 k-points, light settings) to 50 s (10 atoms, 144 k-points, spin-polarised, light settings) on 4 vCPUs (Intel Xeon), summing to 3.4 min.", "r²SCAN single point (10 atoms, 144 k-points, spin-polarised, light settings): 26 s on 16 vCPUs (Intel Xeon).", "r²SCAN relaxation (5 atoms, 400 k-points, 5 steps): 29 s on 4 vCPUs (Intel Xeon).", "r²SCAN single point with band energies (5 atoms, 400 k-points, bands at 184 k-points): 54 s on 4 vCPUs (Intel Xeon).", "Together these used 26 vCPU-minutes."]}}